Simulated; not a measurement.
{"formula": "Cu3VS4", "space_group": "P-43m", "property": "point defect", "of": {"defect": "P on S's site"}, "method": {"name": "r²SCAN supercell at one k-point, searched from several starting structures in PBEsol, corrected for its size, and set against HSE06's band edges", "program": "VASP 6.6.1, with our DFT code for the band edges and the permittivity, and pydefect 0.10.1 for the correction", "known_error": "Twenty-four acceptors' levels were 0.26 eV from measured ones on average, and mostly too deep; formation energies were 0.5 eV off for Schottky and Frenkel pairs, nearly all in halides, and a like calculation of neutral oxygen vacancies was 0.8 eV off."}, "notes": ["Charges from +1 to −1 were calculated, in a supercell of 64 atoms whose images lie 10.8 Å apart. There, at one mean-value k-point, away from Γ, VASP relaxed seven defect structures with PBEsol, and then, with r²SCAN, the best at each charge that the defect held. A relaxation stops, often at its first step in the second functional, once it is predicted to gain under 4 meV more in the first or 8 meV in the second, and that gain is counted. One that runs out of steps may have up to 50 meV left. The size correction (after Kumagai and Oba) uses a static permittivity of 7.2.", "The remaining notes are on the crystal's structure and ground state.", "r²SCAN puts Cu's and Ag's filled d levels too high, so such a compound's gap is typically 0.6 to 1.1 eV too narrow, and can close."], "caution": "Some of these results are doubtful; see the notes after them.", "structure": {"cell": {"a": 5.375}, "sites": [["Cu", "3c", 0, 0.5, 0.5], ["V", "1b", 0.5, 0.5, 0.5], ["S", "4e", 0.2632, 0.2632, 0.2632]], "relaxed_in": "r²SCAN", "starting_structure": "a measured one from the Crystallography Open Database"}, "values": {"host_band_gap_eV": 2.04, "stable_charges": [0, -1], "transition_levels": [{"charges": "0/-1", "above_valence_band_eV": 0.94, "below_conduction_band_eV": 1.1}], "formation_energy_with_fermi_level_at_valence_band_top_eV": {"0": 1.07, "-1": 2.01}, "formation_energy_with_fermi_level_in_mid_gap_eV": 0.99, "growth_for_these_energies": {"favours_the_defect": "most", "chemical_potentials_from_elements_at_0_K_eV": {"P": -0.22, "S": -0.93}, "in_equilibrium_with": ["solid Cu₂P from Alexandria", "solid CuP₂ from the Materials Project", "solid V₃S₄ from the Materials Project"]}, "unpaired_electrons": {"0": 1, "-1": 0}}, "ground_state": {"method": "r²SCAN", "program": "our DFT code", "energy_above_hull_meV_per_atom": 0, "magnetic_order": "none"}, "notes_on_the_results": {"notes": ["Aligned by the mean electrostatic potential, HSE06's valence-band top lies 0.58 eV below r²SCAN's, and its conduction-band bottom 0.26 eV above r²SCAN's, whose gap is 1.20 eV with the supercell's settings. Unless it is said below, a deep level stays put while those edges move, so its depth changes by that edge's shift.", "No positive state was found to be stable in the gap (though the crossing (+1/0) lies only 0.24 eV inside the valence band).", "At a charge of −1, it has 1 V at 2.24 Å and 3 Cu at 2.28 Å, where S had 1 V at 2.20 Å and 3 Cu at 2.29 Å. At a charge of 0, with one unpaired electron and 55% of the atoms' spin on three Cu, one P and two S, it has 1 V at 2.24 Å and 3 Cu at 2.25 to 2.30 Å, where S had 1 V at 2.20 Å and 3 Cu at 2.29 Å.", "The following capture's numbers are only for information, and aren't settled, since its level may in truth be shallow. At a charge of 0 the defect can capture an electron from the conduction-band bottom, which frees 1.09 eV. The atoms then move, by 0.6 amu^½ Å in mass-weighted distance, and give 0.04 eV to phonons, so the emission peaks at 1.05 eV. They relax too little within the cell for the phonons' energy to be told from noise, but by a classical estimate the band is 0.11 eV wide at half its height at 300 K. As it came, that energy is 42 meV, for a Huang–Rhys factor of 1.0, which is only for information. The two states' parabolas cross 6.7 eV up, which is the classical barrier to capture without light. Any error in HSE06's gap passes into these energies.", "These further numbers aren't settled. At a charge of 0 the search for a trapped hole found one that is bound by 0.68 eV, but only 17% of it lies on its leading atom. The distortion that traps the hole costs 0.06 eV, so that its light would peak at 1.30 eV.", "These numbers aren't settled, and are only for information. With the Fermi level at the valence-band top, the formation energy came out at 1.31 eV at a charge of +1.", "With the Fermi level less than 0.03 eV below the conduction-band bottom its energy is below zero, so it would form until it had pushed the Fermi level back.", "The depth of the level (0/−1) is nearly all the valence-band top's move to HSE06's and the size correction, so it may in truth be shallow. Only the nearest neighbours are listed, so longer bonds may be left out."]}, "run_times": {"this_property": ["Our DFT code, r²SCAN single point (8 atoms, 54 k-points): 7 s on 4 vCPUs (AMD EPYC).", "Our DFT code, HSE06 single point with band energies (8 atoms, 5×5×5 k-mesh, bands at 4 k-points): 64 s on 16 vCPUs (AMD EPYC).", "Our DFT code, r²SCAN single point with band energies (8 atoms, 128 k-points, bands at 4 k-points): 7 s on 4 vCPUs (AMD EPYC).", "Our DFT code, r²SCAN DFPT Γ-point phonons, permittivity and Born charges with their ground state (8 atoms, 5×5×5 k-mesh, further k-points of its own for the field's response): 19 s on 16 vCPUs (AMD EPYC).", "pydefect, finite-size charge corrections, 14 runs: 2 to 4 s each on 4 vCPUs, summing to 34 s.", "Its runs, timed or not, include those on the perfect crystal, and any on an element, but not those behind its hull of competing phases."]}}